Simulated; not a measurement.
{"formula": "Sc3Pd2Ga", "space_group": "P4/mmm", "property": "relaxed structure and formation energy", "method": {"name": "r²SCAN", "program": "dft", "known_error": "On alloys and other crystals with few anions or none in our tests, it missed measured formation enthalpies by 0.05 eV per atom and volumes by 1.5% on average. Its competing phases and elements may have used any of our builds. Put on one zero, their energies agreed within 0.13 meV per atom in nine of ten, but about one magnetic run in fifty ended in another state."}, "notes": ["A learned potential took the relaxation's first steps, and DFT finished it. No distortion of lower symmetry was looked for, except any that an order of spins or orbitals brings, so the crystal may be unstable against one.", "The hull is built from a list of measured and predicted phases of these elements, in the same method. Most of those were relaxed by a learned potential and then loosely by DFT, which in a few left the potential's cell as it was.", "In our tests the cohesive energies of 22 transition metals missed by 0.4 eV per atom on average, and a compound carries its elements' errors in proportion.", "The states at the Fermi level are averaged over about 0.1 eV.", "A label such as Sc1 counts that element's sites, in the structure's order.", "The formation energy is relative to hcp Sc (ferromagnetic in r²SCAN, unlike the real metal; the moments lower that metal by about 40 meV per Sc atom), fcc Pd (ferromagnetic in r²SCAN, unlike the real metal; the moments lower that metal by about 10 meV per Pd atom) and α-Ga.", "Our list of phases has no other structure of this formula, so none was compared."], "structure": {"cell": {"a": 3.298, "c": 10.03}, "sites": [["Sc", "1a", 0, 0, 0], ["Sc", "2g", 0, 0, 0.3275], ["Pd", "2h", 0.5, 0.5, 0.1683], ["Ga", "1d", 0.5, 0.5, 0.5]], "relaxed_in": "r²SCAN", "before_relaxation": {"source": "a calculated one from the Alexandria database", "space_group": "P4/mmm", "cell": {"a": 3.279, "c": 10.274}, "sites": [["Sc", "1a", 0, 0, 0], ["Sc", "2g", 0, 0, 0.3289], ["Pd", "2h", 0.5, 0.5, 0.1677], ["Ga", "1d", 0.5, 0.5, 0.5]]}}, "values": {"formation_energy_eV_per_atom": -0.828, "energy_above_hull_meV_per_atom": 4, "cohesive_energy_eV_per_atom": 4.68, "band_gap_eV": 0.0, "states_at_fermi_level_per_eV_per_atom": 0.63, "unenhanced_sommerfeld_coefficient_mJ_per_K2_per_mol_of_atoms": 1.49, "density_g_per_cm3": 6.36, "volume_Å3_per_atom": 18.18, "magnetic_order": "none", "dimensions_of_bonding": 3, "is_polar": false, "nearest_neighbours_Å": {"Sc–Pd": 2.83, "Sc–Ga": 2.9}, "neighbours": {"Sc1": "8 Pd at 2.88 Å and 6 Sc (2 at 3.29 and 4 at 3.30 Å)", "Sc2": "4 Pd at 2.83 Å, 4 Ga at 2.90 Å and 6 Sc (1 at 3.29, 4 at 3.30 and 1 at 3.46 Å)", "Pd": "8 Sc (4 at 2.83 and 4 at 2.88 Å), 5 Pd (4 at 3.30 and 1 at 3.38 Å) and 1 Ga at 3.33 Å", "Ga": "8 Sc at 2.90 Å, 4 Ga at 3.30 Å and 2 Pd at 3.33 Å"}, "lowest_mixture_of_other_formulas": [{"formula": "Sc4Pd3Ga", "space_group": "R-3m", "share_of_atoms": 0.889, "formation_energy_eV_per_atom": -0.851, "structure_is_from": "Alexandria"}, {"formula": "ScGa", "space_group": "Cmcm", "share_of_atoms": 0.111, "formation_energy_eV_per_atom": -0.683, "structure_is_from": "the Materials Project"}], "energy_above_that_mixture_meV_per_atom": 4}, "notes_on_the_results": {"notes": ["The relaxed crystal is itself among the listed phases, one from OQMD.", "No lower state came from starting with parallel or opposed spins."]}, "run_times": {"relaxation_and_ground_state": ["The learned potential PET-MAD, first guess at the structure, which DFT may not use (6 atoms): 11 s on 4 vCPUs (AMD EPYC).", "r²SCAN single point, 12 runs: from 8 s (6 atoms, 100 k-points, spin-polarised) to 21 s (12 atoms, 144 k-points, spin-polarised, light settings) on 4 vCPUs (AMD EPYC), summing to 2.6 min.", "r²SCAN relaxation (6 atoms, 384 k-points, 5 steps): 13 s on 4 vCPUs (AMD EPYC).", "r²SCAN single point with band energies (6 atoms, 392 k-points, bands at 205 k-points): 18 s on 4 vCPUs (AMD EPYC).", "Together these used 13 vCPU-minutes."]}}